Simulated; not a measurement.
{"formula": "HfGeO4", "space_group": "I4_1/a", "property": "the elastic constants, and the bulk, shear and Young's moduli", "method": {"name": "small strains, starting from the crystal as relaxed in PBEsol", "program": "our DFT code", "run_in": "PBEsol", "as_run": ["Our DFT code strained the relaxed crystal, in PBEsol."], "in_general": "The cell is strained slightly along each independent direction, its atoms are relaxed, and the elastic constants are read from the stresses, in the ground state's own method and magnetic order. The moduli are Hill's means for a dense polycrystal at 0 K. They say how a perfect crystal gives at first, and nothing of when it yields or breaks. Our DFT code, VASP or ABINIT gives the forces and stresses, and our own scripts fit the constants to them. Outside our DFT code they also relax the atoms, and they correct VASP's stress for its cutoff."}, "notes": ["Our DFT code strained the relaxed crystal, in PBEsol."], "structure": {"origin_choice": 2, "cell": {"a": 4.853, "c": 10.482}, "sites": [["Hf", "4a", 0, 0.25, 0.125], ["Ge", "4b", 0, 0.25, 0.625], ["O", "16f", 0.1744, 0.0187, 0.2921]], "relaxed_in": "PBEsol", "starting_structure": "a measured one from the Crystallography Open Database"}, "values": {"bulk_modulus_in_GPa": 231, "shear_modulus_in_GPa": 96, "Young's_modulus_in_GPa": 253}, "notes_on_the_results": {"notes": ["Elastic constants in GPa (atoms relaxed under strains of about 1%, x along a and y in the plane of a and b): C₁₁ = 425, C₁₂ = 177, C₁₃ = 140, C₃₃ = 338, C₄₄ = 77.5, C₆₆ = 96.9, C₁₆ = 27.2.", "A polycrystal, by Hill's mean: bulk modulus 231 GPa, shear modulus 95.9 GPa, Young's modulus 253 GPa, Poisson's ratio 0.32."]}, "run_times": {"this_calculation": ["Our DFT code, PBEsol relaxation in a fixed cell for the elastic constants, 3 runs (12 atoms, 144 k-points): from 7 s (1 step) to 18 s (4 steps) on 4 vCPUs (AMD EPYC), summing to 43 s.", "Our DFT code, PBEsol relaxation in a fixed cell for the elastic constants, 2 runs (12 atoms, 144 k-points, 5 steps): 13 to 30 s each on 16 vCPUs (Intel Xeon).", "Together these used 14 vCPU-minutes."]}}